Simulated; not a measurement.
{"formula": "Sr2Pt", "space_group": "P-62m", "property": "optical response and colour of a metal", "method": {"name": "r²SCAN", "program": "dft", "known_error": "In our tests on 21 metals, its reflectance near 633 nm missed the measured one by 4 percentage points in the median, but by 19 to 28 in copper, TiN and AuAl₂, and in an earlier test by 38 in VN."}, "notes": ["The spectrum is that of independent particles, without local fields or spin–orbit coupling. The free electrons' damping isn't calculated, but taken as 0.1 eV. The transitions between bands are smeared by 0.1 eV, and their lifetimes, which would smooth peaks and dips, are left out.", "A reflectance is a flat surface's at normal incidence, and the colour is that of its mirror reflection in daylight. They and ε are means over polarisations. The film is free-standing and has that mean ε, and the sunlight is AM1.5G. The sphere is far smaller than the wavelength, and a value for a range is a mean over photon energy. The dip is the lowest clear local minimum from 390 to 750 nm, and its place is only rough.", "The lowest plasmon is taken as the first energy at which ε₁ rises through zero with an ε₂ under 2, or under 5 if that zero is sharp. The strongest peak of energy loss can lie far higher."], "structure": {"cell": {"a": 8.269, "c": 4.695}, "sites": [["Sr", "3f", 0.4111, 0, 0], ["Sr", "3g", 0.7418, 0, 0.5], ["Pt", "1a", 0, 0, 0], ["Pt", "2d", "1/3", "2/3", 0.5]], "relaxed_in": "r²SCAN", "starting_structure": "a calculated one from the Alexandria database"}, "values": {"unscreened_plasma_energy_of_free_electrons_eV": 1.65, "least_unscreened_plasma_energy_over_polarisations_eV": 1.59, "polarisation_of_plasmon_and_onset": "none, as they are those of the mean ε", "lowest_plasmon_eV": 7.47, "interband_onset_eV": null, "reflectance_percent": {"450 nm": 29, "550 nm": 54, "633 nm": 61, "650 nm": 60}, "permittivity_at_633_nm": {"ε1": -7.0, "ε2": 11}, "dip_in_reflectance": {"wavelength_nm": 440, "reflectance_percent": 29}, "interband_ε2": {"0.5 eV": 51, "0.75 eV": 38, "1 eV": 34, "1.25 eV": 32, "1.5 eV": 19, "2 eV": 10, "3 eV": 6.7, "5 eV": 5.1}, "plasmonic_quality_−ε1/ε2_at_633_nm": 0.63, "colour_CIELAB": {"L*": 77, "a*": 1, "b*": 25, "C*": 25}, "sunlight_absorbed_by_an_opaque_piece_percent": 45, "daylight_through_a_10_nm_film_percent": 49, "width_of_hyperbolic_range_eV": 0.0, "absorption_of_a_small_sphere_in_water_um2_per_um3": {"400 to 700 nm": 32, "700 to 1350 nm": 6.3}, "mean_interband_ε2_from_800_to_2500_nm": 34}, "ground_state": {"method": "r²SCAN", "program": "dft", "energy_above_hull_meV_per_atom": 50, "magnetic_order": "none"}, "notes_on_the_results": {"notes": ["The free electrons' plasma energy is 1.65 eV (1.7 across c and 1.6 along c). The mean ε₁ first rises through zero at 0.15 eV, but with an ε₂ of 94 that is too damped to count as a plasmon. The lowest zero that is sharp, or has little loss, is the plasmon at 7.47 eV. By axis, the lowest plasmons are: 7.52 eV (a zero at 0.15 eV is too damped) across c and 6.97 eV (a zero at 0.16 eV is too damped) along c.", "Up to 8 eV, the mean ε₂ of the transitions between bands has a local peak of 7.4 at 4.6 eV. It is already over 1 at 0.3 eV, the lowest energy that is looked at, so no onset is given. A clear window, in which it stays under 1 just above the plasmon, is looked for only where the plasmon lies under 5 eV.", "At 633 nm, depending on the polarisation, it reflects 58% across c and 66% along c, a contrast of 8 points.", "Between 0.5 and 5 eV, a small sphere of it in water absorbs with its most prominent peak at 2.40 eV, where its cross-section for each volume is 47 μm² per μm³ and ε is −2.8 + 4.1i for the polarisation that absorbs most. By 5 eV that cross-section has risen further, to 102. The sphere's plasmon needs ε₁ near −3.5 and a small ε₂.", "From 6.98 eV to 7.52 eV, ε₁ is negative for one polarisation and positive for another, and that is the widest of several such stretches. But to count as hyperbolic it has to be larger in size than ε₂ in both, and no such range is 0.05 eV wide. Within that stretch it comes nearest at 7.24 eV, where ε is −0.48 + 1.8i across c and 0.24 + 1.9i along c.", "The remaining notes are on the crystal's structure and ground state.", "The crystal lies 50 meV per atom above another structure of this formula, one from Alexandria in space group Fm-3m."]}, "run_times": {"this_property": ["r²SCAN single point with independent-particle optics (9 atoms, 243 k-points, 178 bands, k·p interpolation between the k-points): 2.8 min on 4 vCPUs (Intel Xeon)."]}}